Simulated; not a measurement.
{"formula": "LaAu2Ga2", "space_group": "I4/mmm", "property": "orbital make-up of the electronic states", "method": {"name": "r²SCAN, with Löwdin's projections of the states", "program": "our DFT code", "known_error": "In our tests on 61 crystals, our DFT code and VASP agreed within 0.05 eV on a centre and 1 point on a share nine times in ten, but another choice of orbitals often changes a share by 10 to 60% of itself, and typically moves a centre by 0.1 eV, or by 0.3 for an early metal's d and 0.7 for a metal's p."}, "notes": ["Our DFT code projects the states on free atoms' orbitals, made orthogonal by Löwdin's method, and our own script averages over energy, so counts and shares are approximate.", "A shell's centre is the mean energy of the middle 80% of its filled states, over all its element's atoms, and its marks are the means around their 10% and 90% points. Its count includes its share of the bonds, so a formally empty shell has one too.", "Energies are from the Fermi level, and states are counted down to −12 eV, or −17 for La 5d, Ga 4s and Ga 4p. A shell may have gaps between its marks, so its centre is a mean and needn't be a level. Weight in a distant band can pull a mark far out, and the centre too.", "Densities of states are of both spins, and are converged to about 5%, except beside narrow peaks and in dips. Those at the Fermi level are averaged over about 0.1 eV, so beside a steep edge they take in its tail.", "The rest of the states lies in shells that aren't named, such as most elements' outer s, or in no orbital, as between the atoms. Most metals' empty p shells aren't projected on, so their neighbours' counts and shares take in part of that weight.", "The d shell of La is wide enough to take in part of the neighbours' states, so its weight in the filled states and at the Fermi level can be too high.", "The f shell of La is empty in the free atom, so its count is mixed in from other states, and its weight in the filled states and at the Fermi level depends much on the projection.", "These states are calculated without spin–orbit coupling, which would split Au 5d."], "caution": "The crystal's structure or ground state is in some doubt; see the notes after the results.", "structure": {"cell": {"a": 4.534, "c": 10.161}, "sites": [["La", "2a", 0, 0, 0], ["Au", "4d", 0, 0.5, 0.25], ["Ga", "4e", 0, 0, 0.3781]], "relaxed_in": "r²SCAN", "starting_structure": "a calculated one from the Alexandria database"}, "values": {"filled_shells": {"La 5d": {"electrons_per_atom": 2.1, "centre_eV": -2.33, "lower_mark_eV": -7.0, "upper_mark_eV": -0.2}, "La 4f": {"electrons_per_atom": 0.1, "centre_eV": -1.99, "lower_mark_eV": -5.5, "upper_mark_eV": -0.2}, "Au 5d": {"electrons_per_atom": 9.6, "centre_eV": -4.89, "lower_mark_eV": -6.1, "upper_mark_eV": -3.5}, "Ga 4s": {"electrons_per_atom": 1.2, "centre_eV": -6.78, "lower_mark_eV": -8.9, "upper_mark_eV": -1.6}, "Ga 4p": {"electrons_per_atom": 2.4, "centre_eV": -2.95, "lower_mark_eV": -6.7, "upper_mark_eV": -0.4}}, "states_at_the_fermi_level_per_eV_per_atom": 0.48, "mean_states_per_eV_per_atom_in_ranges_from_the_fermi_level": {"−1.5 to 0 eV": 0.53, "−0.3 to 0 eV": 0.63, "0 to 0.3 eV": 0.42, "0 to 1.5 eV": 0.36}, "shares_at_the_fermi_level_percent": {"La 5d": 37, "Ga 4p": 36, "Au 5d": 10, "Ga 4s": 5, "La 4f": 4, "the rest": 8}, "states_at_the_fermi_level_per_eV_per_atom_of_its_element": {"La 5d": 0.89, "La 4f": 0.09, "Au 5d": 0.12, "Ga 4s": 0.057, "Ga 4p": 0.44}}, "ground_state": {"method": "r²SCAN", "program": "our DFT code", "energy_above_hull_meV_per_atom": 34, "magnetic_order": "none"}, "notes_on_the_results": {"notes": ["Within 1.5 eV of the Fermi level the density of states, per eV and atom and averaged over about 0.1 eV, is highest (0.70) at −0.20 eV. It stays above half of that from −1.73 to +0.38 eV, which reaches beyond those 1.5 eV. Within 1.5 eV of the Fermi level it is lowest (0.32) at +1.35 eV.", "The remaining notes are on the crystal's structure and ground state.", "The crystal lies 34 meV per atom above another structure of this formula, one from Alexandria in space group P4/nmm."]}, "run_times": {"this_property": ["Our DFT code, r²SCAN single point with density of states (5 atoms, 9×9×9 k-mesh, 16×16×16 k-mesh for the density of states): 58 s on 4 vCPUs (Intel Xeon)."]}}